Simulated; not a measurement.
{"series": "A free film of cubic (fluorite, Fm-3m) CeO2 with (111) faces, at its crystal's own lattice, bare", "what_changes": "the thickness", "about": "These values are gathered from the members' own records, and the series may have further members that aren't given here. A pair of members is compared in the methods that have both. The methods disagree on it if two put it in opposite orders, each by more than any stated margin, and it's otherwise too close to tell if one is within that margin. Signs are counted likewise. A percentage is null where the mean size is within the margin. Agreement between methods doesn't show that they're right.", "quantities": [{"quantity": "the mean surface energy of its two faces, in J/m²", "methods_and_checks": ["Single points, in VASP unless another code is named, on r²SCAN+rVV10 structures that the learned potential PET-MAD searched, at 0 K with static nuclei. One-shot HSE06 is HSE06's energy and levels on r²SCAN+rVV10's orbitals, without self-consistency. r²SCAN+rVV10's bare surface energies, as means over Wulff shapes, against 17 measured on oxides, nearly all by calorimetry on powders: 28% off on average (our mark is 25%), and 7 are too large in size; the changes between them are 79% off (mark 50%), and 37 of 49 go the right way. This missed our marks. The measurements disagree too: monoclinic ZrO2 has 3.45 J/m² by its heat of solution (Radha et al., 2009), and 1.93 by that of adsorbing water (Drazin and Castro, 2015). r²SCAN+rVV10's shifts of the outer atoms, against 18 from diffraction on TiO2, Al2O3, MgO and ZnO: 64% off on average (our mark is 40%), and 12 are too large in size; 16 of 18 have the right sign. This missed our marks. A search with twice the effort, from another seed, found a lower form, by over 0.02 J/m², in 0 of 40 bare films that keep their phase. The largest gain was 0.00 J/m², or 0% of their mean surface energy. The records give the forms so found, but a film with no such start may have missed as much."], "members": [{"member": "2 layers", "r²SCAN+rVV10": 1.041, "r²SCAN": 0.84, "PBEsol": 0.824, "LDA": 1.015, "one-shot HSE06": 0.801, "HSE06": 0.807}, {"member": "3 layers", "r²SCAN+rVV10": 1.053, "r²SCAN": 0.845, "PBEsol": 0.828, "LDA": 1.021, "one-shot HSE06": 0.808, "HSE06": 0.813}, {"member": "4 layers", "r²SCAN+rVV10": 1.054, "r²SCAN": 0.843, "PBEsol": 0.828, "LDA": 1.021, "one-shot HSE06": 0.807}, {"member": "5 layers", "r²SCAN+rVV10": 1.055, "r²SCAN": 0.843, "PBEsol": 0.827, "LDA": 1.019, "one-shot HSE06": 0.803}, {"member": "6 layers", "r²SCAN+rVV10": 1.056, "r²SCAN": 0.843, "PBEsol": 0.827, "LDA": 1.019, "one-shot HSE06": 0.804}, {"member": "8 layers", "r²SCAN+rVV10": 1.055, "r²SCAN": 0.841, "PBEsol": 0.827, "LDA": 1.022, "one-shot HSE06": 0.798}], "agreement": {"margin": 0.02, "all methods": {"on_each_member's_sign": {"agree": 6, "disagree": 0}, "on_each_pair's_order": {"agree": 0, "disagree": 0, "too_close_to_tell": 15}}, "r²SCAN against r²SCAN+rVV10": {"on_each_member's_sign": {"agree": 6, "disagree": 0}, "on_each_pair's_order": {"agree": 0, "disagree": 0, "too_close_to_tell": 15}, "mean_difference": -0.21, "mean_absolute_difference_as_percent_of_the_mean_size": 19.9, "mean_absolute_difference_in_changes_between_members_as_percent_of_their_mean_size": null}, "PBEsol against r²SCAN+rVV10": {"on_each_member's_sign": {"agree": 6, "disagree": 0}, "on_each_pair's_order": {"agree": 0, "disagree": 0, "too_close_to_tell": 15}, "mean_difference": -0.226, "mean_absolute_difference_as_percent_of_the_mean_size": 21.4, "mean_absolute_difference_in_changes_between_members_as_percent_of_their_mean_size": null}, "LDA against r²SCAN+rVV10": {"on_each_member's_sign": {"agree": 6, "disagree": 0}, "on_each_pair's_order": {"agree": 0, "disagree": 0, "too_close_to_tell": 15}, "mean_difference": -0.0328, "mean_absolute_difference_as_percent_of_the_mean_size": 3.1, "mean_absolute_difference_in_changes_between_members_as_percent_of_their_mean_size": null}, "one-shot HSE06 against r²SCAN+rVV10": {"on_each_member's_sign": {"agree": 6, "disagree": 0}, "on_each_pair's_order": {"agree": 0, "disagree": 0, "too_close_to_tell": 15}, "mean_difference": -0.249, "mean_absolute_difference_as_percent_of_the_mean_size": 23.6, "mean_absolute_difference_in_changes_between_members_as_percent_of_their_mean_size": null}, "HSE06 against r²SCAN+rVV10": {"on_each_member's_sign": {"agree": 2, "disagree": 0}, "on_each_pair's_order": {"agree": 0, "disagree": 0, "too_close_to_tell": 1}, "mean_difference": -0.237, "mean_absolute_difference_as_percent_of_the_mean_size": 22.6, "mean_absolute_difference_in_changes_between_members_as_percent_of_their_mean_size": null}}}, {"quantity": "the film's energy over the compound's usual crystal, in meV per cation", "methods_and_checks": ["Single points, in VASP unless another code is named, on r²SCAN+rVV10 structures that the learned potential PET-MAD searched, at 0 K with static nuclei. One-shot HSE06 is HSE06's energy and levels on r²SCAN+rVV10's orbitals, without self-consistency. r²SCAN+rVV10's bare surface energies, as means over Wulff shapes, against 17 measured on oxides, nearly all by calorimetry on powders: 28% off on average (our mark is 25%), and 7 are too large in size; the changes between them are 79% off (mark 50%), and 37 of 49 go the right way. This missed our marks. The measurements disagree too: monoclinic ZrO2 has 3.45 J/m² by its heat of solution (Radha et al., 2009), and 1.93 by that of adsorbing water (Drazin and Castro, 2015). r²SCAN+rVV10's shifts of the outer atoms, against 18 from diffraction on TiO2, Al2O3, MgO and ZnO: 64% off on average (our mark is 40%), and 12 are too large in size; 16 of 18 have the right sign. This missed our marks. A search with twice the effort, from another seed, found a lower form, by over 0.02 J/m², in 0 of 40 bare films that keep their phase. The largest gain was 0.00 J/m², or 0% of their mean surface energy. The records give the forms so found, but a film with no such start may have missed as much."], "members": [{"member": "2 layers", "r²SCAN+rVV10": 828.4, "r²SCAN": 668.2, "PBEsol": 655.5, "LDA": 808.0, "one-shot HSE06": 637.7, "HSE06": 642.1}, {"member": "3 layers", "r²SCAN+rVV10": 558.9, "r²SCAN": 448.1, "PBEsol": 439.5, "LDA": 541.8, "one-shot HSE06": 428.7, "HSE06": 431.3}, {"member": "4 layers", "r²SCAN+rVV10": 419.6, "r²SCAN": 335.5, "PBEsol": 329.4, "LDA": 406.2, "one-shot HSE06": 321.1}, {"member": "5 layers", "r²SCAN+rVV10": 335.9, "r²SCAN": 268.3, "PBEsol": 263.2, "LDA": 324.5, "one-shot HSE06": 255.6}, {"member": "6 layers", "r²SCAN+rVV10": 280.1, "r²SCAN": 223.6, "PBEsol": 219.3, "LDA": 270.4, "one-shot HSE06": 213.2}, {"member": "8 layers", "r²SCAN+rVV10": 210.0, "r²SCAN": 167.4, "PBEsol": 164.5, "LDA": 203.3, "one-shot HSE06": 158.7}], "agreement": {"margin": 3.0, "all methods": {"on_each_member's_sign": {"agree": 6, "disagree": 0}, "on_each_pair's_order": {"agree": 15, "disagree": 0}}, "r²SCAN against r²SCAN+rVV10": {"on_each_member's_sign": {"agree": 6, "disagree": 0}, "on_each_pair's_order": {"agree": 15, "disagree": 0}, "mean_difference": -87.0, "mean_absolute_difference_as_percent_of_the_mean_size": 19.8, "mean_absolute_difference_in_changes_between_members_as_percent_of_their_mean_size": 19.1}, "PBEsol against r²SCAN+rVV10": {"on_each_member's_sign": {"agree": 6, "disagree": 0}, "on_each_pair's_order": {"agree": 15, "disagree": 0}, "mean_difference": -93.6, "mean_absolute_difference_as_percent_of_the_mean_size": 21.3, "mean_absolute_difference_in_changes_between_members_as_percent_of_their_mean_size": 20.7}, "LDA against r²SCAN+rVV10": {"on_each_member's_sign": {"agree": 6, "disagree": 0}, "on_each_pair's_order": {"agree": 15, "disagree": 0}, "mean_difference": -13.1, "mean_absolute_difference_as_percent_of_the_mean_size": 3.0, "mean_absolute_difference_in_changes_between_members_as_percent_of_their_mean_size": 2.3}, "one-shot HSE06 against r²SCAN+rVV10": {"on_each_member's_sign": {"agree": 6, "disagree": 0}, "on_each_pair's_order": {"agree": 15, "disagree": 0}, "mean_difference": -103.0, "mean_absolute_difference_as_percent_of_the_mean_size": 23.5, "mean_absolute_difference_in_changes_between_members_as_percent_of_their_mean_size": 22.6}, "HSE06 against r²SCAN+rVV10": {"on_each_member's_sign": {"agree": 2, "disagree": 0}, "on_each_pair's_order": {"agree": 1, "disagree": 0}, "mean_difference": -157.0, "mean_absolute_difference_as_percent_of_the_mean_size": 22.6, "mean_absolute_difference_in_changes_between_members_as_percent_of_their_mean_size": 21.8}}}, {"quantity": "the film's gap, in eV", "methods_and_checks": ["Single points, in VASP unless another code is named, on r²SCAN+rVV10 structures that the learned potential PET-MAD searched, at 0 K with static nuclei. One-shot HSE06 is HSE06's energy and levels on r²SCAN+rVV10's orbitals, without self-consistency. The crystals' ionisation energies in HSE06, one-shot or self-consistent, against 9 from photoemission on oxides and GaN: 7% off on average (our mark is 10%), and 3 are too large in size; the changes between them are 71% off (mark 50%), and 24 of 27 go the right way. This missed our marks. A search with twice the effort, from another seed, found a lower form, by over 0.02 J/m², in 0 of 40 bare films that keep their phase. The largest gain was 0.00 J/m², or 0% of their mean surface energy. The records give the forms so found, but a film with no such start may have missed as much. One-shot gaps are wider than self-consistent ones by 10% in TiO2, 32% in CeO2, and within 5% of them in our other compounds that had both."], "members": [{"member": "2 layers", "r²SCAN+rVV10": 2.09, "one-shot HSE06": 4.42, "HSE06": 3.43}, {"member": "3 layers", "r²SCAN+rVV10": 2.13, "one-shot HSE06": 4.44, "HSE06": 3.45}, {"member": "4 layers", "r²SCAN+rVV10": 2.13, "one-shot HSE06": 4.42}, {"member": "5 layers", "r²SCAN+rVV10": 2.14, "one-shot HSE06": 4.41}, {"member": "6 layers", "r²SCAN+rVV10": 2.14, "one-shot HSE06": 4.41}, {"member": "8 layers", "r²SCAN+rVV10": 2.13, "one-shot HSE06": 4.4}], "agreement": {"margin": 0.05, "all methods": {"on_each_member's_sign": {"agree": 6, "disagree": 0}, "on_each_pair's_order": {"agree": 0, "disagree": 0, "too_close_to_tell": 15}}, "one-shot HSE06 against r²SCAN+rVV10": {"on_each_member's_sign": {"agree": 6, "disagree": 0}, "on_each_pair's_order": {"agree": 0, "disagree": 0, "too_close_to_tell": 15}, "mean_difference": 2.29, "mean_absolute_difference_as_percent_of_the_mean_size": 107.7, "mean_absolute_difference_in_changes_between_members_as_percent_of_their_mean_size": null}, "HSE06 against r²SCAN+rVV10": {"on_each_member's_sign": {"agree": 2, "disagree": 0}, "on_each_pair's_order": {"agree": 0, "disagree": 0, "too_close_to_tell": 1}, "mean_difference": 1.33, "mean_absolute_difference_as_percent_of_the_mean_size": 63.0, "mean_absolute_difference_in_changes_between_members_as_percent_of_their_mean_size": null}}}, {"quantity": "the crystal's ionisation energy through the film's faces, as their mean, in eV", "methods_and_checks": ["Single points, in VASP unless another code is named, on r²SCAN+rVV10 structures that the learned potential PET-MAD searched, at 0 K with static nuclei. One-shot HSE06 is HSE06's energy and levels on r²SCAN+rVV10's orbitals, without self-consistency. The crystals' ionisation energies in HSE06, one-shot or self-consistent, against 9 from photoemission on oxides and GaN: 7% off on average (our mark is 10%), and 3 are too large in size; the changes between them are 71% off (mark 50%), and 24 of 27 go the right way. This missed our marks. A search with twice the effort, from another seed, found a lower form, by over 0.02 J/m², in 0 of 40 bare films that keep their phase. The largest gain was 0.00 J/m², or 0% of their mean surface energy. The records give the forms so found, but a film with no such start may have missed as much. One-shot gaps are wider than self-consistent ones by 10% in TiO2, 32% in CeO2, and within 5% of them in our other compounds that had both."], "members": [{"member": "2 layers", "r²SCAN+rVV10": 6.65, "one-shot HSE06": 7.2, "HSE06": 7.3}, {"member": "3 layers", "r²SCAN+rVV10": 6.66, "one-shot HSE06": 7.2, "HSE06": 7.31}, {"member": "4 layers", "r²SCAN+rVV10": 6.67, "one-shot HSE06": 7.21}, {"member": "5 layers", "r²SCAN+rVV10": 6.67, "one-shot HSE06": 7.21}, {"member": "6 layers", "r²SCAN+rVV10": 6.67, "one-shot HSE06": 7.22}, {"member": "8 layers", "r²SCAN+rVV10": 6.68, "one-shot HSE06": 7.24}], "agreement": {"margin": 0.05, "all methods": {"on_each_member's_sign": {"agree": 6, "disagree": 0}, "on_each_pair's_order": {"agree": 0, "disagree": 0, "too_close_to_tell": 15}}, "one-shot HSE06 against r²SCAN+rVV10": {"on_each_member's_sign": {"agree": 6, "disagree": 0}, "on_each_pair's_order": {"agree": 0, "disagree": 0, "too_close_to_tell": 15}, "mean_difference": 0.547, "mean_absolute_difference_as_percent_of_the_mean_size": 8.2, "mean_absolute_difference_in_changes_between_members_as_percent_of_their_mean_size": null}, "HSE06 against r²SCAN+rVV10": {"on_each_member's_sign": {"agree": 2, "disagree": 0}, "on_each_pair's_order": {"agree": 0, "disagree": 0, "too_close_to_tell": 1}, "mean_difference": 0.65, "mean_absolute_difference_as_percent_of_the_mean_size": 9.8, "mean_absolute_difference_in_changes_between_members_as_percent_of_their_mean_size": null}}}, {"quantity": "the mean surface stress, in N/m", "methods_and_checks": ["Single points, in VASP unless another code is named, on r²SCAN+rVV10 structures that the learned potential PET-MAD searched, at 0 K with static nuclei. One-shot HSE06 is HSE06's energy and levels on r²SCAN+rVV10's orbitals, without self-consistency. It hasn't been checked against measurements. A search with twice the effort, from another seed, found a lower form, by over 0.02 J/m², in 0 of 40 bare films that keep their phase. The largest gain was 0.00 J/m², or 0% of their mean surface energy. The records give the forms so found, but a film with no such start may have missed as much."], "members": [{"member": "2 layers", "r²SCAN+rVV10": 3.55}, {"member": "3 layers", "r²SCAN+rVV10": 3.6}, {"member": "4 layers", "r²SCAN+rVV10": 3.59}, {"member": "5 layers", "r²SCAN+rVV10": 3.57}, {"member": "6 layers", "r²SCAN+rVV10": 3.56}, {"member": "8 layers", "r²SCAN+rVV10": 3.69}]}]}